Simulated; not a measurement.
{"formula": "La3Rh2Zn2Si4", "space_group": "Immm", "property": "relaxed structure and formation energy", "method": {"name": "r²SCAN", "program": "dft", "known_error": "On alloys and other crystals with few anions or none in our tests, it missed measured formation enthalpies by 0.05 eV per atom and volumes by 1.5% on average. Its competing phases and elements may have used any of our builds. Put on one zero, their energies agreed within 0.13 meV per atom in nine of ten, but about one magnetic run in fifty ended in another state."}, "notes": ["A learned potential took the relaxation's first steps, and DFT finished it. No distortion of lower symmetry was looked for, except any that an order of spins or orbitals brings, so the crystal may be unstable against one.", "The hull is built from a list of measured and predicted phases of these elements, in the same method. Most of those were relaxed by a learned potential and then loosely by DFT, which in a few left the potential's cell as it was.", "In our tests the cohesive energies of 22 transition metals missed by 0.4 eV per atom on average, and a compound carries its elements' errors in proportion.", "The states at the Fermi level are averaged over about 0.1 eV.", "A label such as La1 counts that element's sites, in the structure's order.", "The formation energy is relative to double hcp La, fcc Rh, hcp Zn and diamond Si.", "Our list of phases has no other structure of this formula, so none was compared."], "caution": "Some of these results are doubtful; see the notes after them.", "values": {"formation_energy_eV_per_atom": -0.886, "energy_above_hull_meV_per_atom": 22, "cohesive_energy_eV_per_atom": 4.91, "band_gap_eV": 0.0, "states_at_fermi_level_per_eV_per_atom": 0.51, "unenhanced_sommerfeld_coefficient_mJ_per_K2_per_mol_of_atoms": 1.19, "density_g_per_cm3": 6.55, "volume_Å3_per_atom": 19.94, "magnetic_order": "ferromagnetic", "kind_of_order_is_decided_in_this_method": false, "net_moment_μB_per_formula_unit": 0.44, "dimensions_of_bonding": 3, "is_polar": false, "nearest_neighbours_Å": {"Si–Si": 2.39, "Zn–Si": 2.41, "Rh–Si": 2.42, "La–Si": 3.2, "La–Zn": 3.23}, "neighbours": {"La1": "8 Si at 3.20 Å and 4 Zn at 3.23 Å", "La2": "4 Zn at 3.23 Å, 6 Si (4 at 3.24 and 2 at 3.27 Å) and 4 Rh (2 at 3.26 and 2 at 3.31 Å) [1 more Si at 3.76 Å]", "Rh": "4 Si (2 at 2.42 and 2 at 2.46 Å), 4 Rh at 2.97 Å and 4 La (2 at 3.26 and 2 at 3.31 Å)", "Zn": "3 Si (2 at 2.41 and 1 at 2.54 Å) and 6 La at 3.23 Å", "Si1": "1 Si at 2.39 Å, 2 Zn at 2.41 Å and 6 La (4 at 3.20 and 2 at 3.27 Å)", "Si2": "4 Rh (2 at 2.42 and 2 at 2.46 Å), 1 Zn at 2.54 Å and 4 La at 3.24 Å [1 more La at 3.76 Å]"}, "lowest_mixture_of_other_formulas": [{"formula": "LaZnSi", "space_group": "P6_3/mmc", "share_of_atoms": 0.545, "formation_energy_eV_per_atom": -0.723, "structure_is_by_analogy": true}, {"formula": "LaRh2Si2", "space_group": "I4/mmm", "share_of_atoms": 0.455, "formation_energy_eV_per_atom": -1.129, "structure_is_from": "the Materials Project"}], "energy_above_that_mixture_meV_per_atom": 22}, "structure": {"cell": {"a": 4.154, "b": 4.255, "c": 24.821}, "sites": [["La", "2a", 0, 0, 0], ["La", "4j", 0.5, 0, 0.1484], ["Rh", "4i", 0, 0, 0.2497], ["Zn", "4j", 0.5, 0, 0.4023], ["Si", "4i", 0, 0, 0.4518], ["Si", "4j", 0.5, 0, 0.2999]], "relaxed_in": "r²SCAN", "before_relaxation": {"source": "a calculated one from the Open Quantum Materials Database", "space_group": "Immm", "cell": {"a": 4.168, "b": 4.235, "c": 24.933}, "sites": [["La", "2a", 0, 0, 0], ["La", "4j", 0.5, 0, 0.1477], ["Rh", "4i", 0, 0, 0.2495], ["Zn", "4j", 0.5, 0, 0.4023], ["Si", "4i", 0, 0, 0.4521], ["Si", "4j", 0.5, 0, 0.3003]]}}, "notes_on_the_results": {"notes": ["Its moments are too faint for the states to be ranked, so the kind of order isn't decided.", "DFT often gives a metal weak moments that the real one lacks, so this one's may not be real."]}, "run_times": {"relaxation_and_ground_state": ["The learned potential PET-MAD, first guess at the structure, which DFT may not use (11 atoms): 17 s on 4 vCPUs (AMD EPYC).", "r²SCAN single point, 6 runs (11 atoms): from 12 s (144 k-points, light settings) to 28 s (144 k-points, spin-polarised, light settings) on 4 vCPUs (AMD EPYC), summing to 2.0 min.", "r²SCAN single point, 5 runs (spin-polarised): from 17 s (11 atoms, 400 k-points) to 48 s (22 atoms, 72 k-points, light settings) on 16 vCPUs (AMD EPYC), summing to 2.6 min.", "r²SCAN relaxation (11 atoms, 200 k-points, spin-polarised, 5 steps): 21 s on 16 vCPUs (AMD EPYC).", "r²SCAN single point with band energies (11 atoms, 400 k-points, bands at 174 k-points, spin-polarised): 43 s on 16 vCPUs (AMD EPYC).", "Together these used 68 vCPU-minutes."]}}